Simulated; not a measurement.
{"formula": "PuAgSn", "space_group": "P6_3/mmc", "property": "orbital make-up of the electronic states", "method": {"name": "r²SCAN, with Löwdin's projections of the states", "program": "our DFT code", "known_error": "In our tests on 61 crystals, our DFT code and VASP agreed within 0.05 eV on a centre and 1 point on a share nine times in ten, but another choice of orbitals often changes a share by 10 to 60% of itself, and typically moves a centre by 0.1 eV, or by 0.3 for an early metal's d and 0.7 for a metal's p."}, "notes": ["Our DFT code projects the states on free atoms' orbitals, made orthogonal by Löwdin's method, and our own script averages over energy, so counts and shares are approximate.", "A shell's centre is the mean energy of the middle 80% of its filled states, over all its element's atoms, and its marks are the means around their 10% and 90% points. Its count includes its share of the bonds, so a formally empty shell has one too.", "Energies are from the Fermi level, and states are counted down to −12 eV, or −17 for Pu 6d, Sn 5s and Sn 5p. A shell may have gaps between its marks, so its centre is a mean and needn't be a level. Weight in a distant band can pull a mark far out, and the centre too.", "In reality the 5f states of Pu are much changed by spin–orbit coupling and by correlation, which are left out, so their figures are only a rough guide.", "Densities of states are of both spins, and are converged to about 5%, except beside narrow peaks and in dips. Those at the Fermi level are averaged over about 0.1 eV, so beside a steep edge they take in its tail.", "The rest of the states lies in shells that aren't named, such as most elements' outer s, or in no orbital, as between the atoms. Most metals' empty p shells aren't projected on, so their neighbours' counts and shares take in part of that weight.", "The d shell of Pu is wide enough to take in part of the neighbours' states, so its weight in the filled states and at the Fermi level can be too high.", "These states are calculated without spin–orbit coupling, which would split Sn 5p.", "The remaining notes are on the crystal's structure and ground state.", "A partly filled 5f shell has several states in r²SCAN, and a calculation can end in one that is up to 0.1 eV per atom above the lowest, with another gap and another ranking of the magnetic orders. In our tests, r²SCAN's volumes for metals with moments on plutonium ran from 6% too small to 10% too large.", "The ground state's moments on plutonium are the spins alone, without the orbital moments that spin–orbit coupling brings. The real moments on plutonium, and their order, may be quite different, and in many such metals they vanish.", "DFT can miss strong correlation in the 5f bands of plutonium, so the real states at the Fermi level may be quite different.", "r²SCAN can give a metal moments that are too large, or that the real one lacks, and can choose the wrong order."], "caution": "The crystal's structure or ground state is in some doubt; see the notes after the results.", "values": {"filled_shells": {"Pu 6d": {"electrons_per_atom": 2.5, "centre_eV": -2.9, "lower_mark_eV": -7.5, "upper_mark_eV": -0.5}, "Pu 5f": {"electrons_per_atom": 5.4, "centre_eV": -1.14, "lower_mark_eV": -1.8, "upper_mark_eV": -0.4}, "Ag 4d": {"electrons_per_atom": 9.7, "centre_eV": -5.17, "lower_mark_eV": -5.6, "upper_mark_eV": -4.3}, "Sn 5s": {"electrons_per_atom": 1.3, "centre_eV": -7.52, "lower_mark_eV": -8.6, "upper_mark_eV": -3.3}, "Sn 5p": {"electrons_per_atom": 2.8, "centre_eV": -2.36, "lower_mark_eV": -5.4, "upper_mark_eV": -0.5}}, "states_at_the_fermi_level_per_eV_per_atom": 1.2, "mean_states_per_eV_per_atom_in_ranges_from_the_fermi_level": {"−1.5 to 0 eV": 1.38, "−0.3 to 0 eV": 0.77, "0 to 0.3 eV": 1.71, "0 to 1.5 eV": 0.74}, "shares_at_the_fermi_level_percent": {"Pu 5f": 73, "Pu 6d": 11, "Sn 5p": 11, "Ag 4d": 2, "the rest": 2}, "states_at_the_fermi_level_per_eV_per_atom_of_its_element": {"Pu 6d": 0.4, "Pu 5f": 2.64, "Ag 4d": 0.056, "Sn 5s": 0.016, "Sn 5p": 0.4}}, "structure": {"cell": {"a": 4.975, "c": 6.61}, "sites": [["Pu", "2a", 0, 0, 0], ["Ag", "2c", "1/3", "2/3", 0.25], ["Sn", "2d", "1/3", "2/3", 0.75]], "relaxed_in": "r²SCAN", "starting_structure": "a calculated one from the Open Quantum Materials Database"}, "ground_state": {"method": "r²SCAN", "program": "our DFT code", "energy_above_hull_meV_per_atom": 16, "magnetic_order": "ferromagnetic", "kind_of_order_is_decided_in_this_method": false}, "notes_on_the_results": {"notes": ["Within 1.5 eV of the Fermi level the density of states, per eV and atom and averaged over about 0.1 eV, is highest (2.90) at the lower end of that range. Within 1.5 eV of the Fermi level it is lowest (0.28) at +0.70 eV.", "The remaining notes are on the crystal's structure and ground state.", "The crystal lies 16 meV per atom above another structure of this formula, one built by analogy with a form of CeAgSn, in space group P6_3/mmc too, with much the same sites but 6% larger in volume.", "The magnetic order is undecided, since the lowest states are too close to rank with confidence.", "Spin–orbit coupling takes the ground state's density of states at the Fermi level from 1.20 to 0.96 per eV per atom. So large a change may come from a sharp peak, and is then unreliable."]}, "run_times": {"this_property": ["Our DFT code, r²SCAN single point with density of states, 2 runs (6 atoms, 2,250-point k-mesh for the density of states, spin-polarised): 36 s (384 k-points) and 59 s (1,352 k-points) on 16 vCPUs (Intel Xeon)."]}}